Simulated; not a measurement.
{"formula": "MgZn3S4", "space_group": "P-43m", "property": "point defect", "of": {"defect": "S vacancy"}, "method": {"name": "HSE06 supercell at one k-point, with the atoms held where r²SCAN left them after a search in PBEsol, and corrected for its size", "program": "VASP 6.6.1, with our DFT code for the band gap and the permittivities, and pydefect 0.10.1 for the correction", "known_error": "Seven anion vacancies' levels were 0.5 eV from measured ones on average."}, "notes": ["The remaining notes are on the crystal's structure and ground state.", "The gap in r²SCAN is typically 20 to 30% too narrow, by our tests."], "caution": "Some of these results are doubtful; see the notes after them.", "structure": {"cell": {"a": 5.458}, "sites": [["Mg", "1a", 0, 0, 0], ["Zn", "3c", 0, 0.5, 0.5], ["S", "4e", 0.2562, 0.2562, 0.2562]], "relaxed_in": "r²SCAN", "starting_structure": "a calculated one from the Materials Project"}, "values": {"host_band_gap_eV": 3.57, "stable_charges": [2, 0, -1, -2], "transition_levels": [{"charges": "+2/0", "above_valence_band_eV": 1.89, "below_conduction_band_eV": 1.68}, {"charges": "0/-1", "above_valence_band_eV": 3.24, "below_conduction_band_eV": 0.33}, {"charges": "-1/-2", "above_valence_band_eV": 3.54, "below_conduction_band_eV": 0.03}]}, "ground_state": {"method": "r²SCAN", "program": "our DFT code", "energy_above_hull_meV_per_atom": 19, "magnetic_order": "none"}, "notes_on_the_results": {"notes": ["Charges from +2 to −4 were calculated, in a supercell of 48 atoms whose images lie 9.5 Å apart. There, at one mean-value k-point, away from Γ, VASP relaxed 19 defect structures with PBEsol, and then, with r²SCAN, the best at each charge that the defect held. A relaxation stops, often at its first step in the second functional, once it is predicted to gain under 4 meV more in the first or 8 meV in the second, and that gain is counted. One that runs out of steps may have up to 50 meV left. The size correction (after Kumagai and Oba) uses a static permittivity of 8.0.", "VASP then ran HSE06 on five of the defect's structures and on the perfect cell, with the atoms held. Those are the states that were stable in r²SCAN or might become so, and the hybrid hasn't tested any other charge. The valence-band top is the perfect cell's highest level, moved by r²SCAN's step from its k-point to the true top, and the gap of 3.6 eV is HSE06's by our DFT code.", "As the Fermi level rises through the gap, the defect's charge goes from +2 to 0, then −1, then −2. (+2/0) lies 1.89 eV above the valence-band top and 1.68 eV below the conduction-band bottom. It takes more than one electron at once (negative U), and there the charge +1 lies 0.25 eV higher. (0/−1) lies 3.24 eV above the valence-band top and 0.33 eV below the conduction-band bottom. (−1/−2) lies 3.54 eV above the valence-band top and 0.03 eV below the conduction-band bottom.", "Counting from the valence-band top, the study from r²SCAN's energies, in the same gap, has (+2/0) at 1.89 eV; (0/−1) at 3.07 eV; (−1/−2) at 3.46 eV.", "At a charge of +2, its 3 nearest Zn (at first 2.34 Å away) move about 0.6 Å outwards, and its nearest Mg (at first 2.42 Å away) moves about 0.5 Å outwards. At a charge of 0, its 3 nearest Zn (at first 2.34 Å away) move about 0.3 Å inwards, and its nearest Mg (at first 2.42 Å away) moves about 0.3 Å inwards. At a charge of −1, with one unpaired electron and 48% of the atoms' spin on two Zn, its 3 nearest Zn (at first 2.34 Å away) move by 0.3 to 0.6 Å inwards, and its nearest Mg (at first 2.42 Å away) moves about 0.45 Å inwards. At a charge of −2, its 3 nearest Zn (at first 2.34 Å away) move by 0.3 to 0.6 Å inwards, and its nearest Mg (at first 2.42 Å away) moves about 0.5 Å inwards.", "That near the conduction-band bottom, and at so high a charge, (−1/−2) may not lie in the gap at all, given the error of the correction for the cell's size.", "HSE06 often makes so wide a gap too narrow, by a few tenths of an eV or, in the widest, by over 2 eV, so levels may lie further from one edge or both than is given, and one just inside the true gap may be missed."]}, "run_times": {"this_property": ["Our DFT code, r²SCAN single point (8 atoms, 54 k-points): 6 s on 4 vCPUs (AMD EPYC).", "Our DFT code, HSE06 single point with band energies (8 atoms, 54 k-points, bands at 1 k-point): 13 s on 16 vCPUs (AMD EPYC).", "Our DFT code, r²SCAN single point with band energies (8 atoms, 108 k-points, bands at 4 k-points): 4 s on 4 vCPUs (AMD EPYC).", "Our DFT code, r²SCAN DFPT Γ-point phonons, permittivity and Born charges with their ground state (8 atoms, 5×5×5 k-mesh, further k-points of its own for the field's response): 27 s on 16 vCPUs (Intel Xeon).", "pydefect, finite-size charge corrections, 26 runs: 2 to 3 s each on 4 vCPUs, summing to 61 s.", "Its runs, timed or not, include those on the perfect crystal, and the semilocal search for the defect's structures."]}}